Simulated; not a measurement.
{"formula": "Cs2MgZn2S4", "space_group": "C2/m", "property": "electric field gradients and quadrupole couplings", "method": {"name": "r²SCAN+rVV10", "program": "dft", "known_error": "In our tests on 74 crystals, 83 quadrupole couplings of various elements lay typically 10% from the measured ones, and within 25% four times in five, though small ones can be far off."}, "notes": ["The gradients are for atoms at rest. Vzz is the tensor's principal value of largest size. A coupling is the size of eQVzz/h, for the isotope's tabulated quadrupole moment Q (Stone, IAEA, INDC(NDS)-0833, 2021). A site's number counts its element's sites in the structure's order.", "The remaining notes are on the crystal's structure and ground state.", "The gap in r²SCAN+rVV10 is typically 20 to 30% too narrow, by our tests."], "caution": "Some of these results are doubtful; see the notes after them.", "structure": {"cell": {"a": 15.128, "b": 3.876, "c": 7.875, "beta": 106.9}, "sites": [["Cs", "4i", 0.1293, 0, 0.5391], ["Mg", "2a", 0, 0, 0], ["Zn", "4i", 0.3301, 0, 0.0221], ["S", "4i", 0.2031, 0, 0.1571], ["S", "4i", 0.4775, 0, 0.2051]], "relaxed_in": "r²SCAN+rVV10", "starting_structure": "a calculated one from the Alexandria database"}, "values": {"sites": {"Cs": {"Vzz_1e21_V_per_m2": -9.78, "asymmetry": 0.35, "isotope": "133Cs", "quadrupole_coupling_size_MHz": 0.811, "highest_NQR_line_MHz": 0.172}, "Mg": {"Vzz_1e21_V_per_m2": 2.5, "asymmetry": 0.16, "isotope": "25Mg", "quadrupole_coupling_size_MHz": 12.0, "highest_NQR_line_MHz": 3.59}, "Zn": {"Vzz_1e21_V_per_m2": -3.75, "asymmetry": 0.89, "Vzz_axis": "towards a neighbouring S", "isotope": "67Zn", "quadrupole_coupling_size_MHz": 11.1, "highest_NQR_line_MHz": 2.98}, "S1": {"Vzz_1e21_V_per_m2": -2.9, "asymmetry": 0.7, "isotope": "33S", "quadrupole_coupling_size_MHz": 4.87, "highest_NQR_line_MHz": 2.62}, "S2": {"Vzz_1e21_V_per_m2": 5.8, "asymmetry": 0.38, "isotope": "33S", "quadrupole_coupling_size_MHz": 9.74, "highest_NQR_line_MHz": 4.98}}}, "ground_state": {"method": "r²SCAN+rVV10", "program": "dft", "energy_above_hull_meV_per_atom": 30, "magnetic_order": "none"}, "notes_on_the_results": {"notes": ["Where the asymmetry is near 1, Vzz's sign and axis say little."]}, "run_times": {"this_property": ["r²SCAN+rVV10 single point with electric field gradients (9 atoms, 200 k-points): 11 s on 16 vCPUs (Intel Xeon)."]}}